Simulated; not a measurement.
{"formula": "Mg3Se2S", "space_group": "Cc", "property": "surface energy and band edges", "of": {"face": "(0 1 0)", "terminations": ["Mg2Se2, with Mg2SeS at 2.08 Å beneath it as cut", "Mg2SeS, with Mg2SeS at 2.02 Å beneath it as cut"]}, "method": {"name": "r²SCAN+rVV10 on a slab, with HSE06 for the band edges that are marked so", "program": "dft", "known_error": "In our tests on ten faces, ionisation energies were on average 0.4 eV off in HSE06 and 0.8 in r²SCAN, and up to 1.1 and 1.7 too low (MgO), and seven faces' affinities 0.3 and 0.4 eV off on average, and up to 0.9 and 1.2; the surface energy is untested."}, "notes": ["The cut breaks 6.2 Mg–Se (2.56 to 2.57 Å) and 2.1 Mg–S (2.45 Å) bonds per nm², for the two new faces together.", "The slab's two sides differ, so its energy and stress are their means, and any pair of numbers is in the order of the terminations.", "The slab is bare and stoichiometric. A learned potential (PET-OMat) chose its cut and starting positions, from which r²SCAN+rVV10 relaxed it, with its middle held. A reconstruction may have been missed.", "The remaining notes are on the crystal's structure and ground state.", "The gap in r²SCAN+rVV10 is typically 20 to 30% too narrow, by our tests."], "structure": {"cell": {"a": 7.143, "b": 12.379, "c": 7.138, "beta": 109.4}, "sites": [["Mg", "4a", 0, 0.0774, 0], ["Mg", "4a", 0.0032, 0.2436, 0.5133], ["Mg", "4a", 0.0176, 0.4162, 0.0138], ["Se", "4a", 0.3811, 0.0839, 0.1337], ["Se", "4a", 0.3824, 0.2525, 0.6336], ["S", "4a", 0.3818, 0.4186, 0.1342]], "relaxed_in": "r²SCAN+rVV10", "starting_structure": "a calculated one from the Alexandria database", "slab": {"atoms": 36, "thickness_A": 18.6, "surface_cell": {"a": 7.14, "b": 7.14, "gamma": 109.4}}}, "values": {"mean_surface_energy_J_per_m2": 0.67, "ionisation_energy_eV": [6.62, 6.6], "electron_affinity_eV": [3.14, 3.13], "ionisation_energy_hse06_eV": [6.93, 6.92], "electron_affinity_hse06_eV": [3.08, 3.07], "mean_tensile_surface_stress_averaged_over_directions_N_per_m": 0.1, "outer_atoms_move_out_from_slab_middle_A": [{"Mg": -0.38, "Se": 0.15}, {"Mg": -0.37, "S": 0.05, "Se": 0.17}]}, "ground_state": {"method": "r²SCAN+rVV10", "program": "dft", "energy_above_hull_meV_per_atom": 39, "magnetic_order": "none"}, "notes_on_the_results": {"notes": ["Another cut of this face gives 0.69 J/m²."]}, "run_times": {"this_property": ["The learned potential PET-OMat, first guess at the structure, which DFT may not use (12 atoms): 11 s on 4 vCPUs (Intel Xeon).", "The learned potential PET-OMat, screening and relaxations of candidate slabs, 3 runs (at most 128 atoms): from 36 s (1 face) to 6.4 min (15 faces) on 16 vCPUs, summing to 8.6 min.", "r²SCAN+rVV10 single point, 9 runs: from 19 s (12 atoms, 48 k-points) to 5.1 min (72 atoms, 6 k-points, cell with vacuum) on 4 vCPUs, summing to 13 min.", "r²SCAN+rVV10 single point, 2 runs (cell with vacuum): 3.6 min (72 atoms, 40 k-points) and 3.8 min (96 atoms, 4 k-points) on 16 vCPUs.", "r²SCAN+rVV10 single point (24 atoms, 400 k-points): 7 s on one H100 GPU.", "r²SCAN+rVV10 relaxation in a fixed cell, 3 runs (9 k-points, cell with vacuum): from 35 s (24 atoms, 4 steps) to 2.3 min (36 atoms, 5 steps) on 4 vCPUs, summing to 3.9 min.", "r²SCAN+rVV10 relaxation in a fixed cell (36 atoms, 9 k-points, cell with vacuum, 4 steps): 35 s on 16 vCPUs (Intel Xeon).", "r²SCAN+rVV10 single point with band energies, 3 runs (cell with vacuum): from 42 s (36 atoms, 9 k-points, bands at 20 k-points) to 3.5 min (96 atoms, 4 k-points, bands at 14 k-points) on 16 vCPUs (AMD EPYC), summing to 4.9 min.", "HSE06 single point with band energies (12 atoms, 3×3×3 k-mesh, bands at 3 k-points): 29 s on 16 vCPUs (Intel Xeon Platinum 8488C).", "r²SCAN+rVV10 single point with band energies (12 atoms, 3×3×3 k-mesh, bands at 1 k-point): 19 s on 4 vCPUs (Intel Xeon Platinum 8375C).", "r²SCAN+rVV10 single point, 3 runs: from 14 s (12 atoms, 36 k-points) to 19 s (24 atoms, 4 k-points, cell with vacuum) on 4 vCPUs (AMD EPYC), summing to 51 s.", "r²SCAN+rVV10 single point, 9 runs: from 12 s (60 atoms, 1 k-point, cell with vacuum) to 1.9 min (36 atoms, 64 k-points, cell with vacuum) on 16 vCPUs (AMD EPYC), summing to 7.1 min.", "HSE06 single point, 4 runs (cell with vacuum): from 23 s (24 atoms, 4 k-points) to 80 s (24 atoms, 9 k-points) on 16 vCPUs (AMD EPYC), summing to 2.9 min.", "r²SCAN+rVV10 relaxation in a fixed cell, 5 runs (cell with vacuum): from 22 s (24 atoms, 9 k-points, 5 steps) to 2.0 min (96 atoms, 4 k-points, 4 steps) on 16 vCPUs (AMD EPYC), summing to 5.4 min.", "Together these used 11 vCPU-hours and 7 s of an H100.", "These runs were for 5 cuts of its faces together."]}}